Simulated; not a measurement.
{"subject": "Diffusion of one S adatom on Al(111)", "series": ["Adatoms on Al(111), in which the adatom changes", "S adatoms on metals' close-packed faces, in which the substrate's metal changes"], "substrate": "The cell has Al₆₄ and one adatom, in 11.28 × 11.28 Å at 60°, and is 22.4 Å high. It was cut from the fcc crystal (a = 3.990 Å in r²SCAN+rVV10), with close-packed rows along x, and its lowest 32 atoms are held. The clean slab was relaxed in each semilocal method, also from one random shake, which found nothing lower by over 0.02 eV. No other reconstruction was tried, whatever the real face does.", "method": {"r²SCAN+rVV10": "Plane-wave PAW in our DFT code, with a cutoff of 450 eV (the middle of a smooth one), 3 × 3 k-points centred on Γ, Gaussian smearing of 0.15 eV extrapolated to zero, and a dipole correction. Sites and saddles were run without spin, unless a test of each found a lower magnetic state. Each site and saddle is converged to 0.03 eV/Å on DFT's own forces, and each saddle's DFT curvature along its path is negative or nearly zero, unless a doubt says otherwise. Forces had an SCF tolerance of 1e-6 eV an atom, which is looser than the default. Each energy had the default, and the program's search for lower electronic states.", "PBEsol": "Converged in the same way at its own lattice constant (+0.6%), with a cutoff of 420 eV. Its points began at r²SCAN+rVV10's, and it had no search of its own for other sites or paths.", "RPBE": "Converged in the same way at its own lattice constant (+1.9%), with a cutoff of 420 eV. Its points began at r²SCAN+rVV10's, and it had no search of its own for other sites or paths.", "search": "The learned potential PET-MAD-S v1.6.0, corrected to this case's 11 r²SCAN+rVV10 points, proposed the structures. From 6 unlike places it found 2 sites and traced 2 paths between sites. Exchange with the surface's atoms isn't covered. Every energy here is DFT's, but which sites a saddle joins, and the stability of each point in other directions, rest on that corrected potential.", "left_out": "The energies have no zero-point or thermal part, and no spin–orbit coupling. The cell is neutral, and the surface has no defects but those named."}, "known_errors": ["Against 87 measured barriers on flat faces, mostly of metals, r²SCAN+rVV10's median error is 26% (0.08 eV), more often too high than too low, which misses our mark of 20%. Between cases that share an adatom or a substrate and differ by over 0.1 eV, it has the right order in 169 of 186 pairs, with a mean error of 47% of the mean difference. The measurements have errors too, and those of different laboratories sometimes differ severalfold. On the 67 that all three have, the median errors are 25% in r²SCAN+rVV10, 26% in PBEsol and 19% in RPBE.", "Against 26 measured adsorption energies of metal atoms, nearly all on metals, r²SCAN+rVV10's median error is 26% (0.53 eV; always guessing the measured median gives 15%), and it binds too strongly in 21. That misses our mark of 10%.", "A harder search from other starts, begun on another potential, was made for 24 random cases of this sort. It changed none of 31 barriers by over 0.03 eV, and 2 more had a value in only one of the searches. Rearranged structures are only met by chance, and it met one over 0.1 eV below the usual search's lowest in 1 of those cases. In one its lowest site was 1.6 eV (20%) higher.", "In 15 random cases on flat metals, two more layers with a finer k-mesh and more vacuum changed barriers by a mean of 0.01 eV (2% of their mean size) and at most 0.03 eV, and adsorption energies by a mean of 0.04 eV (1% or less of their mean size) and at most 0.14 eV. In 1 case the larger cell gave no barrier. In one more the two cells' lowest sites were unlike structures, 2.8 eV apart.", "In 11 random cases on flat metals, a wider cell changed barriers by a mean of 0.01 eV (3% of their mean size) and at most 0.07 eV, and adsorption energies by a mean of 0.04 eV (1% of their mean size) and at most 0.11 eV. In one more the two cells' lowest sites were unlike structures, 1.1 eV apart."], "meanings": "An adsorption energy is from the clean slab and the free atom, and is negative where the atom binds. A barrier for hopping is the highest saddle on the lowest route that was found from the adatom's lowest site to a copy of it, less that site's energy. A structure counts as rearranged, and not as a site, if an atom of the slab has left its place, or if the adatom lies over 2 Å below where it would touch the slab from above (by covalent radii).", "energies_eV": {"barrier for hopping, in the easiest direction": {"r²SCAN+rVV10": 0.52, "PBEsol": 0.479, "RPBE": 0.461}, "adsorption energy": {"r²SCAN+rVV10": -5.212, "PBEsol": -5.433, "RPBE": -4.709}}, "agreement_between_methods": ["The barrier for hopping spans 0.059 eV among these 3 methods, or 12% of their mean size.", "The adsorption energy spans 0.724 eV among these 3 methods, or 14% of their mean size.", "They agree on the sign of each energy that more than one of them gives."], "second_code": "r²SCAN+rVV10 single points in VASP, on our DFT code's structures in that functional, at 600 eV and with its own PAW datasets, put the barrier for hopping in the easiest direction at 0.524 eV. That is +0.004 eV (+1%) from our DFT code's, and VASP's largest force on a free atom is 0.04 eV/Å.", "rates_per_second": {"about": "At 25, 100, 250 and 400 °C, for crossing one copy of that saddle from the site that its barrier counts from, by transition-state theory with no tunnelling or recrossing. Every method takes r²SCAN+rVV10's prefactors, which treat the adatom alone, on a held slab, as a quantum harmonic oscillator. The prefactors haven't been checked against measurements, and an error of 0.1 eV in a barrier changes a rate 49-fold at 25 °C and 5.6-fold at 400 °C.", "hopping, in the easiest direction": {"prefactor": "5.3e12, 5.2e12, 5.2e12, 5.2e12 (from vibrations of 6.1, 6.1 and 8.8 THz at the site, and 7.0 and 9.0 THz across the saddle)", "r²SCAN+rVV10": "8.6e3, 5.0e5, 5.1e7, 6.6e8", "PBEsol": "4.2e4, 1.8e6, 1.3e8, 1.3e9", "RPBE": "8.5e4, 3.1e6, 1.9e8, 1.8e9", "fastest_over_slowest": "9.9, 6.3, 3.7, 2.8"}}, "routes_in_r²SCAN+rVV10": {"barrier for hopping, in the easiest direction": "Routes of this height span the whole plane. On the corrected potential one of them has 2 moves, of 1.6 and 1.6 Å, and advances by (-1.4, 2.4) Å."}, "sites_and_saddles_in_r²SCAN+rVV10": {"lowest site": {"place": "an fcc hollow (above no atom of the second layer)", "nearest_neighbours_A": "3 Al at 2.34", "height_over_the_clean_slab's_outermost_atom_A": 1.6, "most_displaced_atom_of_the_slab": "Al, by 0.12 Å", "adatom's_Hirshfeld_moment_muB": 0.0, "change_in_the_work_function_eV": 0.08, "atoms_around_the_adatom_A": "S 0.00 0.00 0.00; Al -1.51 -0.87 -1.56; Al 0.00 1.74 -1.56; Al 1.51 -0.87 -1.56; Al 0.00 -3.30 -1.66; Al -2.86 1.65 -1.66; Al 2.86 1.65 -1.66; Al -1.40 0.81 -3.86; Al 0.00 -1.61 -3.86; Al 1.40 0.81 -3.86"}, "saddle of the hop": {"energy_over_the_lowest_site_eV": 0.52, "place": "a bridge", "nearest_neighbours_A": "2 Al at 2.28", "height_over_the_clean_slab's_outermost_atom_A": 1.7, "most_displaced_atom_of_the_slab": "Al, by 0.12 Å", "adatom's_Hirshfeld_moment_muB": 0.0, "change_in_the_work_function_eV": 0.18, "adatom's_rough_share_of_the_motion_along_the_path": 0.86, "atoms_around_the_adatom_A": "S 0.00 0.00 0.00; Al -0.67 -1.38 -1.69; Al 0.86 1.27 -1.68; Al -2.02 1.17 -1.68; Al 2.30 -1.33 -1.74; Al -0.63 0.37 -3.96; Al -3.45 -1.27 -1.75; Al -0.62 3.63 -1.75; Al 0.81 -3.73 -1.71; Al 3.64 1.17 -1.71"}, "other site 1": {"energy_over_the_lowest_site_eV": 0.331, "place": "an hcp hollow (above an atom of the second layer)", "nearest_neighbours_A": "2 Al at 2.35, 1 Al at 2.36", "height_over_the_clean_slab's_outermost_atom_A": 1.66, "most_displaced_atom_of_the_slab": "Al, by 0.09 Å", "adatom's_Hirshfeld_moment_muB": 0.0, "change_in_the_work_function_eV": 0.11, "atoms_around_the_adatom_A": "S 0.00 0.00 0.00; Al -1.48 0.85 -1.62; Al 0.00 -1.71 -1.62; Al 1.48 0.85 -1.62; Al 2.87 -1.66 -1.73; Al 0.00 3.31 -1.73; Al -2.87 -1.66 -1.73; Al -0.01 0.00 -3.92"}}, "clean_surface": {"work_function_eV": {"r²SCAN+rVV10": 4.14, "PBEsol": 4.09, "RPBE": 3.94}}, "free_atom": {"moment_muB": {"r²SCAN+rVV10": 2.0, "PBEsol": 2.0, "RPBE": 2.0}}, "run_times": ["r²SCAN+rVV10 relaxation of a bulk metal in our DFT code (1 atoms): 7 s on 8 vCPUs (AMD EPYC).", "r²SCAN+rVV10 relaxation of a clean slab in our DFT code (64 atoms): 74 s on 16 vCPUs (AMD EPYC).", "search for sites and paths on the learned potential PET-MAD-S v1.6.0 (65 atoms): 78 s on 8 vCPUs (AMD EPYC).", "r²SCAN+rVV10 single points that steer the search in our DFT code, 2 runs (65 atoms): 27 to 65 s each on 16 vCPUs (Intel Xeon, Intel Xeon 6975P-C).", "search for sites and paths on the learned potential PET-MAD-S v1.6.0, corrected to the DFT points so far, 3 runs (65 atoms): 66 to 233 s each on 8 vCPUs (AMD EPYC, Intel Xeon).", "r²SCAN+rVV10 points that settle a minimum, and its search for lower states, in our DFT code, 2 runs (65 atoms): 160 to 173 s each on 16 vCPUs (Intel Xeon).", "r²SCAN+rVV10 points that settle a saddle, and its search for lower states, in our DFT code (65 atoms): 390 s on 16 vCPUs (Intel Xeon).", "r²SCAN+rVV10 single point of a clean slab, with the search for lower states, in our DFT code (64 atoms): 85 s on 16 vCPUs (AMD EPYC).", "r²SCAN+rVV10 states of a free atom in our DFT code (1 atoms): 236 s on 8 vCPUs (AMD EPYC).", "r²SCAN+rVV10 single points for the adatom's vibrations in our DFT code, 2 runs (65 atoms): 117 to 123 s each on 16 vCPUs (AMD EPYC 9755).", "PBEsol relaxation of a bulk metal in our DFT code (1 atoms): 5 s on 8 vCPUs (AMD EPYC).", "PBEsol relaxation of a clean slab in our DFT code, 2 runs (64 atoms): 7 to 40 s each on 16 vCPUs (AMD EPYC).", "PBEsol single point of a clean slab, with the search for lower states, in our DFT code (64 atoms): 60 s on 16 vCPUs (AMD EPYC).", "PBEsol states of a free atom in our DFT code (1 atoms): 37 s on 8 vCPUs (AMD EPYC).", "PBEsol points that settle a minimum, and its search for lower states, in our DFT code (65 atoms): 88 s on 16 vCPUs (AMD EPYC).", "PBEsol points that settle a saddle, and its search for lower states, in our DFT code (65 atoms): 53 s on 16 vCPUs (AMD EPYC).", "RPBE relaxation of a bulk metal in our DFT code (1 atoms): 6 s on 8 vCPUs (AMD EPYC).", "RPBE relaxation of a clean slab in our DFT code, 2 runs (64 atoms): 7 to 44 s each on 16 vCPUs (AMD EPYC).", "RPBE single point of a clean slab, with the search for lower states, in our DFT code (64 atoms): 57 s on 16 vCPUs (AMD EPYC).", "RPBE states of a free atom in our DFT code (1 atoms): 31 s on 8 vCPUs (AMD EPYC).", "RPBE points that settle a minimum, and its search for lower states, in our DFT code (65 atoms): 65 s on 16 vCPUs (AMD EPYC).", "RPBE points that settle a saddle, and its search for lower states, in our DFT code (65 atoms): 60 s on 16 vCPUs (AMD EPYC)."]}